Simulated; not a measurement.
{"formula": "RbF", "space_group": "Fm-3m", "property": "the gap, split-off energies, and Rashba and valley splittings of an insulator", "method": {"name": "a study of the band edges with spin–orbit coupling, starting from the crystal as relaxed in r²SCAN", "program": "dft", "settings": {"functional": "r2SCAN"}, "run_in": "r²SCAN with spin–orbit coupling", "as_run": ["The DFT code calculated the crystal again in r²SCAN with spin–orbit coupling, self-consistently and with no atom moved."], "in_general": "The DFT code finds the band edges self-consistently with spin–orbit coupling, on the ground state's structure. A Rashba or other linear coefficient is half the slope at which the spins' branches part, from where time reversal joins them. In r²SCAN, split-off energies lie typically 5% under the measurements in Carrier and Wei (arXiv:cond-mat/0403409). One giant Rashba splitting matches Sakano's photoemission (arXiv:1205.3005). The gaps are too narrow. The DFT code gives the levels and spins. Our own scripts take their differences and slopes, and take the crystal field out of a split-off energy by Hopfield's model."}, "notes": ["The DFT code calculated the crystal again in r²SCAN with spin–orbit coupling, self-consistently and with no atom moved.", "The crystal has an inversion, which with time reversal keeps every level twofold, so no band's spins are split."], "structure": {"cell": {"a": 5.636}, "sites": [["Rb", "4a", 0, 0, 0], ["F", "4b", 0.5, 0.5, 0.5]], "relaxed_in": "r²SCAN", "starting_structure": "a measured one from the Crystallography Open Database"}, "values": {"band_gap_with_spin–orbit_coupling_in_r²SCAN_in_eV": 6.37, "split-off_energy_of_the_valence_edge_in_r²SCAN_in_eV": null, "spin_splitting_at_the_valence_edge_in_r²SCAN_in_meV": 0, "linear_coefficient_of_the_valence_edge's_spin_splitting_in_r²SCAN_in_eV_Å": 0, "share_of_Rashba's_pattern_in_the_valence_edge's_spins_in_r²SCAN_in_%": 0, "share_of_the_valence_edge's_spins_on_one_axis_in_r²SCAN_in_%": null, "overall_share_of_the_valence_edge's_spins_on_one_axis_in_r²SCAN_in_%": null, "split-off_energy_of_the_conduction_edge_in_r²SCAN_in_eV": null, "spin_splitting_at_the_conduction_edge_in_r²SCAN_in_meV": 0, "linear_coefficient_of_the_conduction_edge's_spin_splitting_in_r²SCAN_in_eV_Å": 0, "share_of_Rashba's_pattern_in_the_conduction_edge's_spins_in_r²SCAN_in_%": 0, "share_of_the_conduction_edge's_spins_on_one_axis_in_r²SCAN_in_%": null, "overall_share_of_the_conduction_edge's_spins_on_one_axis_in_r²SCAN_in_%": null, "valley_splitting_of_the_valence_edge_in_r²SCAN_in_meV": 0}, "notes_on_the_results": {"notes": ["Band gap with the coupling: 6.37 eV, indirect, from X to Γ, against 6.37 eV without it. At the conduction edge's k-point the direct gap is only 80 meV wider.", "Without the coupling, the valence edge at X has three levels within 45 meV. With it, the second pair of levels there lies 10.0 meV lower than the first, and the third 85 meV lower. The closest fit to one threefold level has a split-off energy of 74 meV. That doesn't count as a value, since the fit misses one of the levels by 13 meV.", "Without the coupling, the conduction edge isn't a threefold level that lies clear of the other bands, so it gets no split-off energy."]}, "run_times": {"this_calculation": ["r²SCAN+SOC single point with band energies (2 atoms, 6×6×6 k-mesh, with a search for the band edges over many further k-points): 4 s on 4 vCPUs (Intel Xeon)."]}}